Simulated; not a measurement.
{"formula": "CsMnTiOF5", "space_group": "Imma", "property": "refractive index and optical absorption", "method": {"name": "r²SCAN+U by independent particles, moved to HSE06's gap, without excitons, local fields, phonons or spin–orbit coupling", "program": "dft", "known_error": "We have no test on magnets, and in our tests on 54 other crystals with direct gaps over 1.2 eV, it missed the refractive index measured below the gap by 3% on average."}, "notes": ["In a magnet one shift for all transitions is crude, and those within an ion's own shell, which colour many such crystals, are missing.", "The onsets share the error of HSE06's gap. In our tests on 44 magnetic insulators of 3d metals, HSE06 missed the measured gap, mostly an edge of absorption, by 0.7 eV on average, and was usually too wide.", "The remaining notes are on the crystal's structure and ground state.", "In our tests on five chlorides and bromides, the gap in r²SCAN with a U was up to 1.5 eV too narrow. We have tested no fluoride, whose gap may be several eV too narrow.", "r²SCAN+U can choose the wrong magnetic order, or give one to a crystal that really has none."], "structure": {"cell": {"a": 7.331, "b": 7.54, "c": 10.536}, "sites": [["Cs", "4e", 0, 0.25, 0.61], ["Mn", "4a", 0, 0, 0], ["Ti", "4c", 0.25, 0.25, 0.25], ["O", "4e", 0, 0.25, 0.2762], ["F", "4e", 0, 0.25, 0.9185], ["F", "16j", 0.2235, 0.0681, 0.1213]], "relaxed_in": "r²SCAN+U (U = 1.7 eV on Mn and 1.4 eV on Ti)", "starting_structure": "a calculated one from the Materials Project"}, "values": {"refractive_index_at_long_wavelengths": 1.66, "electronic_permittivity": 2.75, "refractive_index_at_589_nm": 1.7, "refractive_index_at_589_nm_by_polarisation": {"along a": 1.88, "along b": 1.59, "along c": 1.6}, "birefringence_at_long_wavelengths": 0.245, "birefringence_at_589_nm": 0.29, "abbe_number": 23, "onset_of_direct_absorption_at_1_per_μm_eV": 3.42, "onset_above_band_gap_eV": 0.02, "onset_of_direct_absorption_at_10_per_μm_eV": 5.0, "direct_absorption_at_589_nm_per_μm": 0, "efficiency_of_an_ideal_solar_cell_0.5_μm_thick_by_direct_absorption_percent": 1.2}, "ground_state": {"method": "r²SCAN+U", "program": "dft", "energy_above_hull_meV_per_atom": 22, "magnetic_order": "antiferromagnetic"}, "notes_on_the_results": {"notes": ["Every transition is moved up by 1.02 eV, which makes the least direct gap 3.41 eV, as in HSE06. That is also its band gap.", "The transition across r²SCAN+U's least direct gap is weak: its Kane energy 2|p|²/m is 0.06 eV, as a mean over polarisations (0.18 along a, 0.00 along b and 0.00 along c). Several states lie at each end, and the Kane energy is summed over those at one end. The first transition at that point whose mean Kane energy is 1 eV or more lies 1.65 eV higher.", "Some polarisation reaches 1 per μm at 3.41 eV, and at 3.81 eV all of them do, a spread of 0.41 eV. By axis, it is first reached at 3.41 eV along a, 3.76 eV along b and 3.74 eV along c. In between, the strongest absorption falls back to 0.78 per μm, at 3.73 eV.", "Up to 10 eV, the mean ε₂, smoothed by 0.1 eV, has peaks of 0.60 at 4.1 eV, 3.9 at 5.1 eV, 1.3 at 6.5 eV and 1.8 at 7.6 eV."]}, "run_times": {"this_property": ["HSE06 single point with band energies (36 atoms, 18 k-points, bands at 7 k-points, spin-polarised): 37 s on 32 vCPUs (AMD EPYC).", "r²SCAN+U single point with independent-particle optics (36 atoms, 64 k-points, 313 bands, k·p interpolation between the k-points, spin-polarised): 9.8 min on 16 vCPUs (Intel Xeon).", "r²SCAN+U single point with independent-particle optics (36 atoms, 64 k-points, 1 k-point for the optics, 94 empty bands, spin-polarised): 2.4 min on 16 vCPUs (Intel Xeon).", "Together these used 3.6 vCPU-hours."]}}